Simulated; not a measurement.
{"subject": "Diffusion of one O adatom on Pd(100)", "series": ["Adatoms on Pd(100), in which the adatom changes", "O adatoms on metals' fcc (100) faces, in which the substrate's metal changes"], "substrate": "The cell has Pd₈₀ and one adatom, in 10.96 × 10.96 Å at 90°, and is 23.2 Å high. It was cut from the fcc crystal (a = 3.875 Å in PBEsol), with close-packed rows along x, and its lowest 32 atoms are held. The clean slab was relaxed in each semilocal method, also from one random shake, which found nothing lower by over 0.02 eV. No other reconstruction was tried, whatever the real face does.", "method": {"PBEsol": "Plane-wave PAW in the DFT code, with a cutoff of 510 eV (the middle of a smooth one), 3 × 3 k-points centred on Γ, Gaussian smearing of 0.15 eV extrapolated to zero, and a dipole correction. Sites and saddles were run without spin, unless a test of each found a lower magnetic state. Each site and saddle is converged to 0.03 eV/Å on DFT's own forces, and each saddle's DFT curvature along its path is negative or nearly zero, unless a doubt says otherwise. Forces had an SCF tolerance of 1e-6 eV an atom, which is looser than the default. Each energy had the default, and the program's search for lower electronic states. In a magnetic slab that search keeps the order of the slab's moments.", "r²SCAN+rVV10": "Converged in the same way at its own lattice constant (+0.4%), with a cutoff of 570 eV. Its points began at PBEsol's, and it had no search of its own for other sites or paths.", "RPBE": "Converged in the same way at its own lattice constant (+2.7%), with a cutoff of 510 eV. Its points began at PBEsol's, and it had no search of its own for other sites or paths.", "search": "The learned potential PET-MAD-S v1.6.0, corrected to this case's 9 PBEsol points, proposed the structures. From 5 unlike places it found 2 sites and traced 2 paths between sites. Exchange with the surface's atoms isn't covered. Every energy here is DFT's, but which sites a saddle joins, and the stability of each point in other directions, rest on that corrected potential.", "left_out": "The energies have no zero-point or thermal part, and no spin–orbit coupling. The cell is neutral, and the surface has no defects but those named."}, "known_errors": ["Against 87 measured barriers on flat faces, mostly of metals, r²SCAN+rVV10's median error is 26% (0.08 eV), more often too high than too low, which misses our mark of 20%. Between cases that share an adatom or a substrate and differ by over 0.1 eV, it has the right order in 169 of 186 pairs, with a mean error of 47% of the mean difference. The measurements have errors too, and those of different laboratories sometimes differ severalfold. On the 67 that all three have, the median errors are 25% in r²SCAN+rVV10, 26% in PBEsol and 19% in RPBE.", "Against 26 measured adsorption energies of metal atoms, nearly all on metals, r²SCAN+rVV10's median error is 26% (0.53 eV; always guessing the measured median gives 15%), and it binds too strongly in 21. That misses our mark of 10%.", "A harder search from other starts, begun on another potential, was made for 24 random cases of this sort. It changed none of 31 barriers by over 0.03 eV, and 2 more had a value in only one of the searches. Rearranged structures are only met by chance, and it met one over 0.1 eV below the usual search's lowest in 1 of those cases. In one its lowest site was 1.6 eV (20%) higher.", "In 15 random cases on flat metals, two more layers with a finer k-mesh and more vacuum changed barriers by a mean of 0.01 eV (2% of their mean size) and at most 0.03 eV, and adsorption energies by a mean of 0.04 eV (1% or less of their mean size) and at most 0.14 eV. In 1 case the larger cell gave no barrier. In one more the two cells' lowest sites were unlike structures, 2.8 eV apart.", "In 11 random cases on flat metals, a wider cell changed barriers by a mean of 0.01 eV (3% of their mean size) and at most 0.07 eV, and adsorption energies by a mean of 0.04 eV (1% of their mean size) and at most 0.11 eV. In one more the two cells' lowest sites were unlike structures, 1.1 eV apart."], "meanings": "An adsorption energy is from the clean slab and the free atom, and is negative where the atom binds. A barrier for hopping is the highest saddle on the lowest route that was found from the adatom's lowest site to a copy of it, less that site's energy. A structure counts as rearranged, and not as a site, if an atom of the slab has left its place, or if the adatom lies over 2 Å below where it would touch the slab from above (by covalent radii).", "doubts": ["Some of these results are doubtful; see the notes after them."], "energies_eV": {"barrier for hopping, in the easiest direction": {"PBEsol": 0.272, "r²SCAN+rVV10": 0.299, "RPBE": 0.126}, "adsorption energy": {"PBEsol": -4.823, "r²SCAN+rVV10": -4.193, "RPBE": -3.741}}, "agreement_between_methods": ["The barrier for hopping spans 0.173 eV among these 3 methods, or 74% of their mean size.", "The adsorption energy spans 1.082 eV among these 3 methods, or 25% of their mean size.", "They agree on the sign of each energy that more than one of them gives."], "rates_per_second": {"about": "At 25, 100, 250 and 400 °C, for crossing one copy of that saddle from the site that its barrier counts from, by transition-state theory with no tunnelling or recrossing. Every method takes PBEsol's prefactors, which treat the adatom alone, on a held slab, as a quantum harmonic oscillator. The prefactors haven't been checked against measurements, and an error of 0.1 eV in a barrier changes a rate 49-fold at 25 °C and 5.6-fold at 400 °C.", "hopping, in the easiest direction": {"prefactor": "1.6e12, 1.8e12, 1.9e12, 2.0e12 (from vibrations of 6.6, 6.7 and 10.2 THz at the site, and 14.5 and 15.0 THz across the saddle)", "note": "The barrier is under 3 kT from 250 °C in RPBE. The motion is then no longer by separate hops, and the rate is only a scale.", "PBEsol": "4.1e7, 3.8e8, 4.6e9, 1.8e10", "r²SCAN+rVV10": "1.4e7, 1.6e8, 2.5e9, 1.1e10", "RPBE": "1.2e10, 3.5e10, 1.2e11, 2.3e11", "fastest_over_slowest": "8.4e2, 2.2e2, 46, 20"}}, "routes_in_PBEsol": {"barrier for hopping, in the easiest direction": "Routes of this height span the whole plane. On the corrected potential one of them has 1 move, of 2.7 Å, and advances by (0.0, 2.7) Å."}, "sites_and_saddles_in_PBEsol": {"lowest site": {"place": "a fourfold hollow", "nearest_neighbours_A": "4 Pd at 2.12", "height_over_the_clean_slab's_outermost_atom_A": 0.9, "most_displaced_atom_of_the_slab": "Pd, by 0.07 Å", "adatom's_Bader_charge_e": -0.74, "adatom's_Hirshfeld_moment_muB": 0.0, "change_in_the_work_function_eV": 0.08, "atoms_around_the_adatom_A": "O 0.00 0.00 0.00; Pd 1.36 -1.36 -0.88; Pd -1.36 1.36 -0.88; Pd 1.36 1.36 -0.88; Pd -1.36 -1.36 -0.88; Pd 0.00 0.00 -2.89; Pd 2.75 0.00 -2.82; Pd 0.00 -2.75 -2.82; Pd 0.00 2.75 -2.82; Pd -2.75 0.00 -2.82"}, "saddle of the hop": {"energy_over_the_lowest_site_eV": 0.272, "place": "a bridge", "nearest_neighbours_A": "2 Pd at 1.89", "height_over_the_clean_slab's_outermost_atom_A": 1.31, "most_displaced_atom_of_the_slab": "Pd, by 0.11 Å", "adatom's_Bader_charge_e": -0.65, "adatom's_Hirshfeld_moment_muB": 0.0, "change_in_the_work_function_eV": 0.17, "adatom's_rough_share_of_the_motion_along_the_path": 0.99, "atoms_around_the_adatom_A": "O 0.00 0.00 0.00; Pd 1.44 -0.05 -1.23; Pd -1.44 -0.05 -1.23; Pd -1.38 2.72 -1.31; Pd 1.38 2.72 -1.31; Pd -1.38 -2.82 -1.31; Pd 1.38 -2.82 -1.31; Pd 0.00 1.32 -3.20; Pd 0.00 -1.42 -3.20"}}, "clean_surface": {"work_function_eV": {"PBEsol": 5.24, "r²SCAN+rVV10": 5.14, "RPBE": 4.89}, "top_layer's_d_band_centre_from_the_Fermi_level_eV": {"PBEsol": {"Pd": -1.73}}, "largest_Hirshfeld_moment_of_an_atom_muB": {"PBEsol": 0.0, "r²SCAN+rVV10": 0.47, "RPBE": 0.32}}, "free_atom": {"moment_muB": {"PBEsol": 2.0, "r²SCAN+rVV10": 2.0, "RPBE": 2.0}}, "notes_on_the_results": {"doubts": ["The clean slab is magnetic in r²SCAN+rVV10 (up to 0.47 μB on an atom) and RPBE (up to 0.32 μB on an atom), but not in PBEsol. That magnetism may be an error of the functional, which its values then carry."]}, "run_times": ["r²SCAN+rVV10 relaxation of a bulk metal in the DFT code (1 atoms): 9 s on 8 vCPUs (AMD EPYC).", "r²SCAN+rVV10 relaxation of a clean slab (80 atoms): 1,175 s on 16 vCPUs (AMD EPYC).", "PBEsol relaxation of a bulk metal in the DFT code (1 atoms): 7 s on 8 vCPUs (AMD EPYC).", "PBEsol relaxation of a clean slab, 2 runs (80 atoms): 53 to 284 s each on 16 vCPUs (AMD EPYC).", "search for sites and paths on the learned potential PET-MAD-S v1.6.0 (81 atoms): 101 s on 8 vCPUs (AMD EPYC).", "PBEsol single points that steer the search in the DFT code (81 atoms): 25 s on one H100.", "search for sites and paths on the learned potential PET-MAD-S v1.6.0, corrected to the DFT points so far, 3 runs (81 atoms): 92 to 185 s each on 8 vCPUs (AMD EPYC, Intel Xeon).", "PBEsol points that settle a minimum, and its search for lower states, in the DFT code (81 atoms): 41 s on one H100.", "PBEsol points that settle a saddle, and its search for lower states, in the DFT code (81 atoms): 49 s on one H100.", "PBEsol single point of a clean slab, with the search for lower states, in the DFT code (80 atoms): 26 s on one H100.", "PBEsol states of a free atom in the DFT code (1 atoms): 16 s on 8 vCPUs (AMD EPYC).", "PBEsol single points for the adatom's vibrations in the DFT code, 2 runs (81 atoms): 22 to 23 s each on one H100.", "r²SCAN+rVV10 single point of a clean slab, with the search for lower states, in the DFT code (80 atoms): 31 s on one H100.", "r²SCAN+rVV10 states of a free atom in the DFT code (1 atoms): 51 s on 8 vCPUs (AMD EPYC).", "r²SCAN+rVV10 points that settle a minimum, and its search for lower states, in the DFT code (81 atoms): 44 s on one H100.", "r²SCAN+rVV10 points that settle a saddle, and its search for lower states, in the DFT code (81 atoms): 55 s on one H100.", "RPBE relaxation of a bulk metal in the DFT code (1 atoms): 12 s on 8 vCPUs (AMD EPYC).", "RPBE relaxation of a clean slab, 2 runs (80 atoms): 61 to 484 s each on 16 vCPUs (AMD EPYC).", "RPBE single point of a clean slab, with the search for lower states, in the DFT code (80 atoms): 33 s on one H100.", "RPBE states of a free atom in the DFT code (1 atoms): 16 s on 8 vCPUs (AMD EPYC).", "RPBE points that settle a minimum, and its search for lower states, in the DFT code (81 atoms): 40 s on one H100.", "RPBE points that settle a saddle, and its search for lower states, in the DFT code (81 atoms): 74 s on one H100."]}